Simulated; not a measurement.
{"formula": "RbK2HgF6", "space_group": "P2_1/c", "property": "band gap", "method": {"name": "HSE06, without phonons or spin–orbit coupling, but for the values that name the coupling", "program": "dft", "known_error": "We have no test on such magnets, and in our tests on 44 magnetic insulators of 3d metals HSE06 missed the measured gap by 0.7 eV on average."}, "notes": ["Whether the gap is direct is judged in the zone of the magnetic cell, which is twice as large as the crystal's primitive cell and folds its bands.", "That is with the moments along c, and is only an estimate, since a magnet's band edges may be other states in the two methods.", "The remaining notes are on the crystal's structure and ground state.", "r²SCAN can choose the wrong magnetic order, or give one to a crystal that really has none."], "caution": "The crystal's structure or ground state is in some doubt; see the notes after the results.", "structure": {"cell": {"a": 6.36, "b": 6.805, "c": 10.632, "beta": 123.36}, "sites": [["Rb", "2a", 0, 0, 0], ["K", "4e", 0.2083, 0.0512, 0.7339], ["Hg", "2d", 0.5, 0, 0.5], ["F", "4e", 0.1967, 0.1641, 0.4703], ["F", "4e", 0.2099, 0.7371, 0.3906], ["F", "4e", 0.4212, 0.0924, 0.2898]], "relaxed_in": "r²SCAN", "starting_structure": "a calculated one from the Alexandria database"}, "values": {"band_gap_eV": 1.64, "gap_type": "direct", "least_direct_gap_eV": 1.64, "band_gap_with_spin_orbit_eV": 1.67, "sizes_of_the_largest_moments_within_atomic_spheres_μB": {"Hg": 0.37, "F": 0.17}}, "ground_state": {"method": "r²SCAN", "program": "dft", "energy_above_hull_meV_per_atom": 14, "band_gap_eV": 0.45, "band_gap_with_spin_orbit_eV": 0.47, "magnetic_order": "antiferromagnetic", "kind_of_order_is_decided_in_this_method": false}, "notes_on_the_results": {"notes": ["The gap with spin–orbit coupling is HSE06's, plus the 0.03 eV that the coupling adds to the gap in r²SCAN on this structure.", "The remaining notes are on the crystal's structure and ground state.", "The magnetic order is undecided, since the lowest states are too close to rank with confidence.", "The gap depends on the order: in r²SCAN and on the same k-points, another state, with a net moment of 1.0 μB per formula unit, has a gap that is 0.11 eV narrower."]}, "run_times": {"this_property": ["HSE06 single point with band energies (40 atoms, 12 k-points, bands at 7 k-points, spin-polarised): 2.0 min on 32 vCPUs (Intel Xeon)."]}}